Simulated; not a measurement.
{"formula": "ScHf3N4", "space_group": "Pm-3m", "property": "relaxed structure and formation energy", "method": {"name": "r²SCAN", "program": "dft", "known_error": "On compounds other than oxides and halides in our tests, it missed measured formation enthalpies by 0.06 eV per atom and volumes by 1.6% on average. Its competing phases and elements may have used any of our builds. Put on one zero, their energies agreed within 0.13 meV per atom in nine of ten, but about one magnetic run in fifty ended in another state."}, "notes": ["A learned potential took the relaxation's first steps, and DFT finished it. No distortion of lower symmetry was looked for, except any that an order of spins or orbitals brings, so the crystal may be unstable against one.", "The values with spin–orbit coupling rest on a further run, with no atom moved. All the others leave it out.", "The hull is built from a list of measured and predicted phases of these elements, in the same method. Most of those were relaxed by a learned potential and then loosely by DFT, which in a few left the potential's cell as it was.", "In our tests the cohesive energies of 22 transition metals missed by 0.4 eV per atom on average, and a compound carries its elements' errors in proportion.", "The states at the Fermi level are averaged over about 0.1 eV.", "A label such as N1 counts that element's sites, in the structure's order.", "The formation energy is relative to hcp Sc (ferromagnetic in r²SCAN, unlike the real metal; the moments lower that metal by about 40 meV per Sc atom), hcp Hf and N₂ molecules.", "Our list of phases has no other structure of this formula, so none was compared."], "values": {"formation_energy_eV_per_atom": -2.007, "energy_above_hull_meV_per_atom": 7, "cohesive_energy_eV_per_atom": 7.29, "band_gap_eV": 0.0, "states_at_fermi_level_per_eV_per_atom": 0.26, "unenhanced_sommerfeld_coefficient_mJ_per_K2_per_mol_of_atoms": 0.6, "density_g_per_cm3": 11.49, "volume_Å3_per_atom": 11.49, "magnetic_order": "none", "formation_energy_with_spin_orbit_eV_per_atom": -2.002, "band_gap_with_spin_orbit_eV": 0.0, "states_at_fermi_level_with_spin_orbit_per_eV_per_atom": 0.26, "dimensions_of_bonding": 3, "is_polar": false, "nearest_neighbours_Å": {"Hf–N": 2.26, "Sc–N": 2.26}, "neighbours": {"Sc": "6 N at 2.26 Å and 12 Hf at 3.19 Å [ScN₆ octahedron]", "Hf": "6 N at 2.26 Å, 4 Sc at 3.19 Å and 8 Hf at 3.19 Å [HfN₆ octahedron]", "N1": "6 Hf at 2.26 Å", "N2": "2 Sc at 2.26 Å and 4 Hf at 2.26 Å"}, "lowest_mixture_of_other_formulas": [{"formula": "HfN", "space_group": "P6_3/mmc", "share_of_atoms": 0.5, "formation_energy_eV_per_atom": -1.918, "structure_is_from": "OQMD"}, {"formula": "ScHfN2", "space_group": "R-3m", "share_of_atoms": 0.5, "formation_energy_eV_per_atom": -2.111, "structure_is_from": "Alexandria"}], "energy_above_that_mixture_meV_per_atom": 7}, "structure": {"cell": {"a": 4.513}, "sites": [["Sc", "1a", 0, 0, 0], ["Hf", "3c", 0, 0.5, 0.5], ["N", "1b", 0.5, 0.5, 0.5], ["N", "3d", 0.5, 0, 0]], "relaxed_in": "r²SCAN", "before_relaxation": {"source": "a calculated one from the Alexandria database", "space_group": "Pm-3m", "cell": {"a": 4.526}, "sites": [["Sc", "1a", 0, 0, 0], ["Hf", "3c", 0, 0.5, 0.5], ["N", "1b", 0.5, 0.5, 0.5], ["N", "3d", 0.5, 0, 0]]}}, "notes_on_the_results": {"notes": ["Through its 6 N, Sc shares edges with 12 Hf, and corners with 6 Sc (Sc–N–Sc 180°). Through its 6 N, Hf shares edges with 4 Sc and 8 Hf, and corners with 6 Hf (Hf–N–Hf 180°).", "The HfN in the mixture lies 39 meV per atom below a measured form, which is in space group Fm-3m (COD 1539063).", "The relaxed crystal is itself among the listed phases, one from Alexandria.", "No lower state came from starting with parallel spins."]}, "run_times": {"relaxation_and_ground_state": ["The learned potential PET-MAD, first guess at the structure, which DFT may not use (8 atoms): 10 s on 4 vCPUs (AMD EPYC).", "r²SCAN single point, 5 runs (8 atoms): from 4 s (11×11×11 k-mesh) to 11 s (500 k-points, spin-polarised, light settings) on 4 vCPUs, summing to 31 s.", "r²SCAN relaxation (8 atoms, 500 k-points, 5 steps): 6 s on 4 vCPUs (AMD EPYC 9R45).", "r²SCAN single point with band energies (8 atoms, 500 k-points, bands at 118 k-points): 12 s on 4 vCPUs (Intel Xeon Platinum 8488C).", "r²SCAN single point with density of states (8 atoms, 256 k-points, 2,048-point k-mesh for the density of states): 11 s on 4 vCPUs (Intel Xeon Platinum 8488C).", "r²SCAN+SOC single point with density of states (8 atoms, 256 k-points, 2,048-point k-mesh for the density of states): 20 s on 4 vCPUs (Intel Xeon 6975P-C).", "Together these used 6.0 vCPU-minutes."]}}